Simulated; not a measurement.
{"formula": "Ti6WIn", "space_group": "R-3m", "property": "orbital make-up of the electronic states", "method": {"name": "r²SCAN, with Löwdin's projections of the states", "program": "our DFT code", "known_error": "In our tests on 61 crystals, our DFT code and VASP agreed within 0.05 eV on a centre and 1 point on a share nine times in ten, but another choice of orbitals often changes a share by 10 to 60% of itself, and typically moves a centre by 0.1 eV, or by 0.3 for an early metal's d and 0.7 for a metal's p."}, "notes": ["Our DFT code projects the states on free atoms' orbitals, made orthogonal by Löwdin's method, and our own script averages over energy, so counts and shares are approximate.", "A shell's centre is the mean energy of the middle 80% of its filled states, over all its element's atoms, and its marks are the means around their 10% and 90% points. Its count includes its share of the bonds, so a formally empty shell has one too.", "Energies are from the Fermi level, and states are counted down to −17 eV. A shell may have gaps between its marks, so its centre is a mean and needn't be a level. Weight in a distant band can pull a mark far out, and the centre too.", "Densities of states are of both spins, and are converged to about 5%, except beside narrow peaks and in dips. Those at the Fermi level are averaged over about 0.1 eV, so beside a steep edge they take in its tail.", "The rest of the states lies in shells that aren't named, such as most elements' outer s, or in no orbital, as between the atoms. Most metals' empty p shells aren't projected on, so their neighbours' counts and shares take in part of that weight.", "These states are calculated without spin–orbit coupling, which would split In 5p and W 5d.", "The remaining notes are on the crystal's structure and ground state.", "r²SCAN can give a metal moments that are too large, or that the real one lacks, and can choose the wrong order."], "values": {"filled_shells": {"Ti 3d": {"electrons_per_atom": 2.9, "centre_eV": -1.23, "lower_mark_eV": -2.8, "upper_mark_eV": -0.3}, "W 5d": {"electrons_per_atom": 5.2, "centre_eV": -1.54, "lower_mark_eV": -2.7, "upper_mark_eV": -0.5}, "In 5s": {"electrons_per_atom": 1.2, "centre_eV": -6.25, "lower_mark_eV": -7.3, "upper_mark_eV": -3.5}, "In 5p": {"electrons_per_atom": 3.0, "centre_eV": -2.25, "lower_mark_eV": -4.1, "upper_mark_eV": -0.6}}, "states_at_the_fermi_level_per_eV_per_atom": 0.83, "mean_states_per_eV_per_atom_in_ranges_from_the_fermi_level": {"−1.5 to 0 eV": 1.4, "−0.3 to 0 eV": 1.16, "0 to 0.3 eV": 0.47, "0 to 1.5 eV": 0.91}, "shares_at_the_fermi_level_percent": {"Ti 3d": 71, "In 5p": 8, "W 5d": 7, "the rest": 14}, "states_at_the_fermi_level_per_eV_per_atom_of_its_element": {"Ti 3d": 0.79, "W 5d": 0.46, "In 5s": 0.031, "In 5p": 0.52}}, "structure": {"cell": {"a": 4.651, "c": 22.636}, "sites": [["Ti", "6c", 0, 0, 0.1165], ["Ti", "6c", 0, 0, 0.2485], ["Ti", "6c", 0, 0, 0.3674], ["W", "3a", 0, 0, 0], ["In", "3b", 0, 0, 0.5]], "relaxed_in": "r²SCAN", "starting_structure": "a calculated one from the Alexandria database"}, "ground_state": {"method": "r²SCAN", "program": "our DFT code", "energy_above_hull_meV_per_atom": 14, "magnetic_order": "antiferromagnetic"}, "notes_on_the_results": {"notes": ["Within 1.5 eV of the Fermi level the density of states, per eV and atom and averaged over about 0.1 eV, is highest (1.90) at −1.05 eV. It stays above half of that from −1.43 to −0.03 eV. Within 1.5 eV of the Fermi level it is lowest (0.37) at +0.20 eV."]}, "run_times": {"this_property": ["Our DFT code, r²SCAN single point with density of states (16 atoms, 9×9×9 k-mesh, 16×16×16 k-mesh for the density of states, spin-polarised): 1.8 min on 16 vCPUs (AMD EPYC)."]}}